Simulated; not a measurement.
{"formula": "Ba2CaFeV2F14", "space_group": "C2/c", "property": "refractive index and optical absorption", "method": {"name": "r²SCAN+U by independent particles, moved to HSE06's gap, without excitons, local fields, phonons or spin–orbit coupling", "program": "dft", "known_error": "We have no test on magnets, and in our tests on 54 other crystals with direct gaps over 1.2 eV, it missed the refractive index measured below the gap by 3% on average."}, "notes": ["In a magnet one shift for all transitions is crude, and those within an ion's own shell, which colour many such crystals, are missing.", "HSE06 can hold up moments and open a false gap in a compound that is really a metal, as many with one d electron or a mixed valence are.", "The onsets share the error of HSE06's gap. In our tests on 44 magnetic insulators of 3d metals, HSE06 missed the measured gap, mostly an edge of absorption, by 0.7 eV on average, and was usually too wide.", "The remaining notes are on the crystal's structure and ground state.", "In our tests on five chlorides and bromides, the gap in r²SCAN with a U was up to 1.5 eV too narrow. We have tested no fluoride, whose gap may be several eV too narrow.", "r²SCAN+U can choose the wrong magnetic order, or give one to a crystal that really has none."], "values": {"refractive_index_at_long_wavelengths": 1.56, "electronic_permittivity": 2.45, "refractive_index_at_589_nm": 1.59, "refractive_index_at_589_nm_by_polarisation": {"at 37° from c": 1.58, "at 36° from a": 1.59, "along b": 1.59}, "birefringence_at_long_wavelengths": 0.007, "birefringence_at_589_nm": 0.013, "abbe_number": null, "onset_of_direct_absorption_at_1_per_μm_eV": 2.47, "onset_above_band_gap_eV": 0.0, "onset_of_direct_absorption_at_10_per_μm_eV": 6.78, "direct_absorption_at_589_nm_per_μm": 0, "efficiency_of_an_ideal_solar_cell_0.5_μm_thick_by_direct_absorption_percent": 2.3}, "structure": {"cell": {"a": 13.733, "b": 5.376, "c": 14.917, "beta": 91.46}, "sites": [["Ba", "8f", 0.1912, 0.4517, 0.1213], ["Ca", "4e", 0, 0.943, 0.25], ["Fe", "4a", 0, 0, 0], ["V", "8f", 0.1204, 0.4998, 0.3761], ["F", "8f", 0.0104, 0.4101, 0.6577], ["F", "8f", 0.0546, 0.0851, 0.1191], ["F", "8f", 0.0851, 0.3212, 0.4837], ["F", "8f", 0.1255, 0.2169, 0.2949], ["F", "8f", 0.1293, 0.2007, 0.9525], ["F", "8f", 0.1607, 0.2862, 0.7764], ["F", "8f", 0.2471, 0.0594, 0.5898]], "relaxed_in": "r²SCAN+U (U = 2.5 eV on Fe and 1 eV on V)", "starting_structure": "a calculated one from the Materials Project"}, "ground_state": {"method": "r²SCAN+U", "program": "dft", "energy_above_hull_meV_per_atom": 0, "magnetic_order": "ferrimagnetic"}, "notes_on_the_results": {"notes": ["Every transition is moved up by 1.06 eV, which makes the least direct gap 2.47 eV, as in HSE06. That is also its band gap.", "The transition across r²SCAN+U's least direct gap, at Γ, is weak: its Kane energy 2|p|²/m is 0.02 eV, as a mean over polarisations. Several states lie at each end, and the Kane energy is summed over those at one end. No transition at that point up to 3.0 eV higher has a mean Kane energy of 1 eV.", "Some polarisation reaches 1 per μm at 2.47 eV, and each has done so by 6.32 eV. But they don't all reach it at once until 6.55 eV.", "Up to 9 eV, the mean ε₂, smoothed by 0.1 eV, has peaks of 0.54 at 7.3 eV and 0.54 at 8.0 eV.", "The mean index doesn't rise from 656 nm to 486, where it is 1.58 and 1.45, so it has no Abbe number.", "Sunlight (AM1.5G) offers 6.6 mA/cm² above the band gap of 2.47 eV, of which a film 500 nm thick on a mirror, with no reflection at its front, absorbs 1.2. With only the radiative loss of a perfect absorber with that gap, a film's efficiency would be 2.3%."]}, "run_times": {"this_property": ["HSE06 single point with band energies (40 atoms, 12 k-points, bands at 5 k-points, spin-polarised): 2.6 min on 32 vCPUs (Intel Xeon).", "r²SCAN+U single point with independent-particle optics (40 atoms, 80 k-points, 40-point k-mesh for the optics, 348 bands, k·p interpolation between the k-points, spin-polarised): 2.6 min on 16 vCPUs (AMD EPYC).", "r²SCAN+U single point with independent-particle optics (40 atoms, 80 k-points, 1 k-point for the optics, 111 empty bands, spin-polarised): 5.5 min on 16 vCPUs (Intel Xeon).", "Together these used 3.6 vCPU-hours."]}}